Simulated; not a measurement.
{"formula": "AgAuAl2Te4", "space_group": "I-4", "property": "orbital make-up of the electronic states", "method": {"name": "r²SCAN+rVV10, with Löwdin's projections of the states", "program": "our DFT code", "known_error": "In our tests on 61 crystals, our DFT code and VASP agreed within 0.05 eV on a centre and 1 point on a share nine times in ten, but another choice of orbitals often changes a share by 10 to 60% of itself, and typically moves a centre by 0.1 eV, or by 0.3 for an early metal's d and 0.7 for a metal's p."}, "notes": ["Our DFT code projects the states on free atoms' orbitals, made orthogonal by Löwdin's method, and our own script averages over energy, so counts and shares are approximate.", "A shell's centre is the mean energy of the middle 80% of its filled states, over all its element's atoms, and its marks are the means around their 10% and 90% points. Its count includes its share of the bonds, so a formally empty shell has one too.", "Energies are from the valence-band top, and states are counted down to −12 eV, or −17 for Al 3p, Te 5s and Te 5p. A shell may have gaps between its marks, so its centre is a mean and needn't be a level. Weight in a distant band can pull a mark far out, and the centre too.", "The shares of the highest filled and the lowest empty state are means over any states that are degenerate with them. Those within 0.3 eV can differ, since a flatter band nearby can outweigh that state.", "These states are calculated without spin–orbit coupling, which would split Au 5d and Te 5p.", "The remaining notes are on the crystal's structure and ground state.", "r²SCAN+rVV10 puts Cu's and Ag's filled d levels too high, so such a compound's gap is typically 0.6 to 1.1 eV too narrow, and can close.", "With spin–orbit coupling a gap in r²SCAN+rVV10 is usually too narrow, so it needn't be nearer the real one than the gap without."], "caution": "Some of these results are doubtful; see the notes after them.", "values": {"filled_shells": {"Ag 4d": {"electrons_per_atom": 9.9, "centre_eV": -3.96, "lower_mark_eV": -4.7, "upper_mark_eV": -2.2}, "Au 5d": {"electrons_per_atom": 9.8, "centre_eV": -3.57, "lower_mark_eV": -4.7, "upper_mark_eV": -1.4}, "Al 3p": {"electrons_per_atom": 1.8, "centre_eV": null, "lower_mark_eV": null, "upper_mark_eV": -1.7}, "Te 5s": {"electrons_per_atom": 1.7, "centre_eV": -11.64, "lower_mark_eV": -12.2, "upper_mark_eV": -7.8}, "Te 5p": {"electrons_per_atom": 4.5, "centre_eV": -3.05, "lower_mark_eV": -5.5, "upper_mark_eV": -0.7}}, "shares_within_0.3_eV_of_the_valence_band_top_percent": {"Te 5p": 72, "Au 5d": 14, "Ag 4d": 7, "Al 3p": 2, "Te 5s": 1, "the rest": 4}, "shares_within_0.3_eV_of_the_conduction_band_bottom_percent": {"Te 5s": 25, "Te 5p": 13, "Au 5d": 1, "Al 3p": 1, "the rest": 60}, "shares_of_the_highest_filled_state_percent": {"Te 5p": 76, "Au 5d": 13, "Ag 4d": 7, "the rest": 4}, "shares_of_the_lowest_empty_state_percent": {"Te 5s": 29, "Te 5p": 5, "the rest": 65}}, "structure": {"cell": {"a": 6.285, "c": 12.105}, "sites": [["Ag", "2a", 0, 0, 0], ["Au", "2c", 0, 0.5, 0.25], ["Al", "2b", 0, 0, 0.5], ["Al", "2d", 0, 0.5, 0.75], ["Te", "8g", 0.2333, 0.2481, 0.6259]], "relaxed_in": "r²SCAN+rVV10", "starting_structure": "a calculated one from the Open Quantum Materials Database"}, "ground_state": {"method": "r²SCAN+rVV10", "program": "our DFT code", "energy_above_hull_meV_per_atom": 26, "magnetic_order": "none"}, "notes_on_the_results": {"notes": ["Part of Al 3p lies far down, among the s bands, which pull its lower mark down to −11.7 eV, and can pull its centre too, which comes out at −5.20 eV, so neither is given as a value.", "At the conduction-band bottom the band is so light that few k-points lie near it, so the shares within 0.3 eV of it may be off by 10 points.", "The rest of the states lies in shells that aren't named, such as most elements' outer s, or in no orbital, as between the atoms. At the conduction-band bottom it is so large that the named shells are a poor description. Most metals' empty p shells aren't projected on, so their neighbours' counts and shares take in part of that weight."]}, "run_times": {"this_property": ["Our DFT code, r²SCAN+rVV10 single point with density of states (8 atoms, 5×5×5 k-mesh, 10×10×10 k-mesh for the density of states): 23 s on 16 vCPUs (AMD EPYC)."]}}